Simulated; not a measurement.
{"property": "adsorption energy", "adsorbate": "CF2", "adsorbate_name": "difluorocarbene", "adsorbate_formula": "CF2", "surface": "bare monoclinic ZrO₂(001)", "series": ["Adsorption of CF2 on monoclinic ZrO₂(001), changing how the surface is ended"], "definition": "The energy of the slab with one adsorbate, less those of the relaxed clean slab and the free adsorbate, so that a negative one means binding. It has no zero-point, thermal or spin–orbit term.", "method": "Plane-wave PAW DFT, with a dipole correction and Gaussian smearing of 0.01 eV, extrapolated to none. r²SCAN+rVV10 relaxed the slabs at a cutoff of 570 eV with the Γ point. rev-vdW-DF2, RPBE-D3, HSE06-D3 and ωB97M-V are self-consistent single points on those structures, at 510 eV (570 for ωB97M-V). D3 is the dftd3 library's, with zero damping for RPBE and Becke–Johnson damping for HSE06. The free adsorbate is in a box, at Γ. The DFT code's cutoffs are the middle of a smooth edge, and its single points have its search for lower electronic states. The slab's runs have no spin, and that with the adsorbate was tested for a magnetic state.", "slab": "The slab was cut from the bulk crystal, with 4 trilayers, of which the lowest is held. Its back is bare and relaxed. Its cell has 64 O and 32 Zr, and one adsorbate on one side, which is 0.93 per nm².", "search": "The learned potential PET-MAD with D3 proposed poses from 80 starts and 24 further moves, and a second search proposed other sites for a product. DFT took a few steps in 19 trials, and went on to relax 11. The search was for the whole molecule, and didn't look for its reactions, whose products may lie much lower. Starts were put in contact, so a barrier may lie between the gas and a structure here.", "known_errors": "Against 25 measured energies of small molecules on bare MgO, TiO₂ and ZnO, r²SCAN+rVV10 passed our check. It missed them by 0.12 eV on average (20% of their mean), always binding too strongly, and changes between like cases by 0.08 eV (23%). The other methods' errors in the energies were 9% in rev-vdW-DF2, 17% in RPBE-D3, 24% in HSE06-D3 and 19% in ωB97M-V. None of those adsorbates had F, so this case counts as unchecked. In 76 adsorptions of molecules on silicon and, less often, its oxide and nitride, mostly weak ones, the mean differences from our values corrected to CCSD(T) were 8% (0.05 eV) for r²SCAN+rVV10, 10% for rev-vdW-DF2, 12% for ωB97M-V, 15% for RPBE-D3 and 17% for HSE06-D3. In 70 random cases, two searches that were at least as thorough as this one differed by over 0.05 eV in five (by up to 1.2 eV, or about 50%), and in a sixth only one of them found a minimum with the molecule whole. So a lower structure is missed in a few per cent or more. In 25 cases, 1.3 to 2 times the area moved the energy by 0.02 eV on average (1%), and 0.19 at most. In 27 cases on nine crystalline faces, a slab half as thick again moved it by 0.01 eV on average (1%) and 0.08 at most, but on rutile TiO₂(110) the thickness moved it by up to 0.3 eV (12%).", "notes": ["The energies here count from a higher, metastable form."], "adsorption_energy_eV": {"r²SCAN+rVV10": -1.05, "rev-vdW-DF2": -0.78, "RPBE-D3": -0.54, "HSE06-D3": -1.08, "ωB97M-V": -0.84}, "agreement": "The 5 functionals agree on the sign. They span 0.54 eV, or 51% of r²SCAN+rVV10's value.", "lower_product_from_another_start": {"about": "So in r²SCAN+rVV10 the whole adsorbate is at best metastable. The barrier to this wasn't calculated and may be high, and other products may lie lower.", "binding": "It is split into CF (bonded to the surface's O and Zr) and F (bonded to the surface's Zr). Within the adsorbate 1 C–F bond opened. Within the slab 2 Zr–O bonds opened and 1 Zr–O bond formed.", "energy_from_the_same_zero_eV": {"r²SCAN+rVV10": -4.41, "rev-vdW-DF2": -4.01, "RPBE-D3": -3.55, "HSE06-D3": -4.39, "ωB97M-V": -4.42}}, "in_r²SCAN+rVV10": {"geometry": {"about": "A bond here is a distance within 0.4 Å of the sum of two covalent radii, or 0.3 Å with H.", "binding": "Its C is bonded to 1 O and 1 Zr of the surface; 1 of its F is bonded to 1 Zr of the surface. Within the slab 2 Zr–O bonds opened and 1 Zr–O bond formed.", "bonds_to_the_surface": {"adsorbate C (which had bonds to 2 F) to surface Zr (which had bonds to 5 O)": {"ang": [2.23], "bond_index_ICOBI": [0.6]}, "adsorbate C (which had bonds to 2 F) to surface O (which had bonds to 4 Zr)": {"ang": [1.41], "bond_index_ICOBI": [0.98]}, "adsorbate F (which had bonds to 1 C) to surface Zr (which had bonds to 6 O)": {"ang": [2.47], "bond_index_ICOBI": [0.14]}}, "height_of_its_lowest_C_over_the_outermost_O_ang": 0.34, "its_most_changed_bonds_free_and_adsorbed_ang": {"C–F": [[1.305, 1.425], [1.305, 1.359]]}, "angles_free_and_adsorbed_deg": {"at its bonded C": [[104.5], [104.2]]}, "largest_move_in_the_slab_but_for_H_ang": {"O": 1.74}, "shortest_distance_to_its_periodic_images_ang": 8.25}, "parts_of_the_energy_eV": {"straining_the_slab": 1.31, "straining_the_adsorbate": 0.3, "joining_the_two_in_those_shapes": -2.66}, "rVV10's_term_within_the_whole_eV": -0.18, "bader_charges_e": {"net_on_the_adsorbate's_atoms": -0.12, "at_its_closest_bonds_before_and_after": {"surface Zr (which had bonds to 5 O)": [2.61, 2.5], "adsorbate C (which had bonds to 2 F)": [1.37, 1.24], "surface O (which had bonds to 4 Zr)": [-1.37, -1.26], "adsorbate F (which had bonds to 1 C)": [-0.69, -0.67]}}, "dipole_of_the_free_adsorbate_debye": 0.68, "shift_of_the_vacuum_level_on_adsorption_eV": 0.52, "vibrations": {"about": "Harmonic and unscaled. The slab is fixed but for atoms bonded to the adsorbate (unless 6.5 or more times as heavy as their partner), so some modes are partly the slab's. The zero-point change is with all of it fixed. The adsorbed list has only modes with over 12% of their kinetic energy on the adsorbate. Modes against the surface are rough, and those under 100 cm⁻¹ aren't listed.", "free_per_cm": [1214, 1086, 669], "adsorbed_per_cm": [1135, 927, 858, 677, 562, 488, 429, 290, 239, 228, 192, 184, 140, 109], "change_of_zero_point_energy_on_adsorption_eV": 0.1}, "structure": {"about": "In Å, from the slab's nearest atom, with z along the outward normal.", "cell_ang": [[10.255, 0.0, 0.0], [0.0, 10.464, 0.0], [0.0, 0.0, 27.0]], "adsorbate": ["C 0.49 0.11 1.32", "F 1.43 -0.83 1.57", "F -0.61 -0.25 2.15"], "nearest_atoms_of_the_slab": ["O 0.00 0.00 0.00", "Zr 0.35 2.13 0.38", "Zr -1.92 -1.02 0.20", "O -0.81 -2.64 0.97", "O 1.97 -2.31 -0.65", "O 3.88 0.45 0.92", "Zr 3.67 -1.15 -0.17", "O -3.20 0.31 0.86", "Zr 0.62 -3.62 0.07", "O -0.84 3.34 1.22", "O 4.57 -2.55 0.99", "O 2.56 -0.14 -1.83", "O 1.85 2.99 -0.52", "O -0.50 2.46 -1.49", "Zr -1.39 1.21 -2.90"]}}, "orbital_levels_from_the_vacuum_eV": {"about": "A thin slab's edges differ from a thick crystal's, and may be those of either face. An empty level within 1.2 eV of the vacuum is left out.", "r²SCAN+rVV10": {"clean_slab_over_the_whole_zone": {"highest_filled": -7.34, "lowest_empty": -3.36}, "free_adsorbate": {"highest_filled": -7.59, "lowest_empty": -3.33}, "with_the_adsorbate_on_the_mesh": {"highest_filled": -7.4, "lowest_empty": -3.88, "shares_of_those_on_the_adsorbate": [0.55, 0.0]}}, "HSE06": {"clean_slab_over_the_whole_zone": {"highest_filled": -8.05, "lowest_empty": -2.99}, "free_adsorbate": {"highest_filled": -8.5, "lowest_empty": -2.8}, "with_the_adsorbate_on_the_mesh": {"highest_filled": -8.14, "lowest_empty": -3.56, "shares_of_those_on_the_adsorbate": [0.55, 0.0]}}}, "runs_below": "They are those on the slab with its adsorbate, and any that ran out of memory. The references' had like inputs, and are left out with their warnings. The first steps were stopped after six on purpose, which the DFT code can call a failure.", "run_times": ["search for poses with the learned potential PET-MAD-S 1.6.0 and D3 (99 atoms): 634 s on 16 vCPUs (Intel Xeon).", "r²SCAN+rVV10 first steps from several poses in the DFT code, 6 runs (99 atoms): 105 to 626 s each on 8 vCPUs (AMD EPYC, Intel Xeon).", "r²SCAN+rVV10 relaxation, 11 runs (99 atoms): 47 to 376 s each on 8 vCPUs (AMD EPYC, Intel Xeon).", "relaxations with a learned potential, and not DFT (99 atoms): 14 s on one shared H100.", "r²SCAN+rVV10 forces at displaced structures, for vibrations, in the DFT code (99 atoms): 593 s on 8 vCPUs (AMD EPYC).", "r²SCAN+rVV10 single point, 2 runs (99 atoms): 206 to 335 s each on 8 vCPUs (AMD EPYC, Intel Xeon).", "rev-vdW-DF2 and RPBE single points, 2 runs (99 atoms): 42 to 47 s each on 8 vCPUs (Intel Xeon).", "HSE06 single point, 2 runs (99 atoms): 311 to 893 s each on 8 vCPUs (AMD EPYC, Intel Xeon).", "ωB97M-V single point, 2 runs (99 atoms): 1,168 to 1,206 s each on 8 vCPUs (AMD EPYC)."]}